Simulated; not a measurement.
{"formula": "Tm2Mo3Si4", "space_group": "P2_1/c", "property": "orbital make-up of the electronic states", "method": {"name": "r²SCAN, with Löwdin's projections of the states", "program": "our DFT code", "known_error": "In our tests on 61 crystals, our DFT code and VASP agreed within 0.05 eV on a centre and 1 point on a share nine times in ten, but another choice of orbitals often changes a share by 10 to 60% of itself, and typically moves a centre by 0.1 eV, or by 0.3 for an early metal's d and 0.7 for a metal's p."}, "notes": ["Our DFT code projects the states on free atoms' orbitals, made orthogonal by Löwdin's method, and our own script averages over energy, so counts and shares are approximate.", "A shell's centre is the mean energy of the middle 80% of its filled states, over all its element's atoms, and its marks are the means around their 10% and 90% points. Its count includes its share of the bonds, so a formally empty shell has one too.", "Energies are from the Fermi level, and states are counted down to −17 eV. A shell may have gaps between its marks, so its centre is a mean and needn't be a level. Weight in a distant band can pull a mark far out, and the centre too.", "Densities of states are of both spins, and are converged to about 5%, except beside narrow peaks and in dips. Those at the Fermi level are averaged over about 0.1 eV, so beside a steep edge they take in its tail.", "The rest of the states lies in shells that aren't named, such as most elements' outer s, or in no orbital, as between the atoms. Most metals' empty p shells aren't projected on, so their neighbours' counts and shares take in part of that weight.", "The d shell of Tm is wide enough to take in part of the neighbours' states, so its weight in the filled states and at the Fermi level can be too high.", "The remaining notes are on the crystal's structure and ground state.", "A real form can lie above another if it is made at high pressure or temperature. DFT can also misrank two forms, as r²SCAN puts rutile above anatase, and hcp Co above bcc.", "Tm is calculated as trivalent, with its 4f electrons held in the core, so their moment and levels are left out. Its PAW file is pslibrary's, regenerated with an added f projector that was set by agreement with VASP."], "caution": "The crystal's structure or ground state is in some doubt; see the notes after the results.", "structure": {"cell": {"a": 6.798, "b": 6.86, "c": 6.673, "beta": 108.84}, "sites": [["Tm", "4e", 0.3084, 0.1706, 0.4378], ["Mo", "2a", 0, 0, 0], ["Mo", "4e", 0.2518, 0.6631, 0.2515], ["Si", "4e", 0.0038, 0.6311, 0.872], ["Si", "4e", 0.4113, 0.5435, 0.6334]], "relaxed_in": "r²SCAN", "starting_structure": "a calculated one from the Materials Project"}, "values": {"filled_shells": {"Tm 5d": {"electrons_per_atom": 2.4, "centre_eV": -3.11, "lower_mark_eV": -8.1, "upper_mark_eV": -1.0}, "Mo 4d": {"electrons_per_atom": 5.4, "centre_eV": -2.67, "lower_mark_eV": -5.9, "upper_mark_eV": -0.7}, "Si 3p": {"electrons_per_atom": 2.8, "centre_eV": -3.69, "lower_mark_eV": -6.5, "upper_mark_eV": -1.8}}, "states_at_the_fermi_level_per_eV_per_atom": 0.29, "mean_states_per_eV_per_atom_in_ranges_from_the_fermi_level": {"−1.5 to 0 eV": 0.44, "−0.3 to 0 eV": 0.38, "0 to 0.3 eV": 0.45, "0 to 1.5 eV": 0.52}, "shares_at_the_fermi_level_percent": {"Mo 4d": 71, "Tm 5d": 13, "Si 3p": 10, "the rest": 6}, "states_at_the_fermi_level_per_eV_per_atom_of_its_element": {"Tm 5d": 0.18, "Mo 4d": 0.63, "Si 3p": 0.065}}, "ground_state": {"method": "r²SCAN", "program": "our DFT code", "energy_above_hull_meV_per_atom": 7, "magnetic_order_without_4f_moments": "none"}, "notes_on_the_results": {"notes": ["Within 1.5 eV of the Fermi level the density of states, per eV and atom and averaged over about 0.1 eV, is highest (0.60) at +1.05 eV. Within 1.5 eV of the Fermi level it is lowest (0.22) at −0.60 eV.", "The remaining notes are on the crystal's structure and ground state.", "The crystal lies 7 meV per atom above another structure of this formula, one built by analogy with a form of Lu₂Mo₃Si₄, in space group Pnma."]}, "run_times": {"this_property": ["Our DFT code, r²SCAN single point with density of states (18 atoms, 180 k-points, 1,100-point k-mesh for the density of states): 61 s on 16 vCPUs (AMD EPYC)."]}}